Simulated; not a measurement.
{"formula": "Cs4KZn3F12", "space_group": "Im-3m", "property": "electric field gradients and quadrupole couplings", "method": {"name": "r²SCAN", "program": "dft", "known_error": "In our tests on 74 crystals, none a known magnet or with a U, 83 quadrupole couplings lay typically 10% from the measured ones, but small ones can be far off, and in four salts with nearly degenerate d orbitals Fe's Mössbauer splittings were mostly 1.6 to 3 times too large."}, "notes": ["The gradients are for atoms at rest. Vzz is the tensor's principal value of largest size. A coupling is the size of eQVzz/h, for the isotope's tabulated quadrupole moment Q (Stone, IAEA, INDC(NDS)-0833, 2021). A site's number counts its element's sites in the structure's order.", "The gradients are those of the magnetic state, whose order, uneven filling of the orbitals or slight distortion can give a site a gradient or an asymmetry that the structure's symmetry forbids. Where it makes a site's atoms differ, the largest is given. An NQR line leaves out the hyperfine field of that order, which would split it.", "The remaining notes are on the crystal's structure and ground state.", "Without a U, r²SCAN can turn an insulating oxide or halide with moments into a metal.", "r²SCAN can give a metal moments that are too large, or that the real one lacks, and can choose the wrong order."], "caution": "Some of these results are doubtful; see the notes after them.", "values": {"sites": {"Cs": {"Vzz_1e21_V_per_m2": 7.76, "asymmetry": 0.0, "isotope": "133Cs", "quadrupole_coupling_size_MHz": 0.643, "highest_NQR_line_MHz": 0.138}, "K": {"Vzz_1e21_V_per_m2": 0.0}, "Zn": {"Vzz_1e21_V_per_m2": -5.19, "asymmetry": 0.0, "Vzz_axis": "along ⟨100⟩ (towards a neighbouring F)", "isotope": "67Zn", "quadrupole_coupling_size_MHz": 15.3, "highest_NQR_line_MHz": 4.59}, "F1": {"Vzz_1e21_V_per_m2": 11.6, "asymmetry": 0.0}, "F2": {"Vzz_1e21_V_per_m2": 11.3, "asymmetry": 0.0}}}, "structure": {"cell": {"a": 8.727}, "sites": [["Cs", "8c", 0.25, 0.25, 0.25], ["K", "2a", 0, 0, 0], ["Zn", "6b", 0, 0.5, 0.5], ["F", "12d", 0.25, 0, 0.5], ["F", "12e", 0.2875, 0, 0]], "relaxed_in": "r²SCAN", "starting_structure": "a calculated one from the Alexandria database"}, "ground_state": {"method": "r²SCAN", "program": "dft", "energy_above_hull_meV_per_atom": 12, "magnetic_order": "ferromagnetic", "kind_of_order_is_decided_in_this_method": false}, "notes_on_the_results": {"notes": ["Among the atoms of Zn, Vzz lies along 3 different directions.", "At Cs, F1 and F2, a coarser mesh of k-points may change the gradient by up to a quarter, or by 0.04 × 10²¹ V/m² where it is small.", "The remaining notes are on the crystal's structure and ground state.", "The ground state's Fermi level lies about 0.1 eV below a gap of about 5.9 eV, with 1 hole between them for every 20 atoms. A functional without exact exchange, or a high symmetry, can spread out a carrier that the real crystal traps."]}, "run_times": {"this_property": ["r²SCAN single point with electric field gradients, 2 runs (20 atoms, spin-polarised): 11 s (7×7×7 k-mesh) and 41 s (9×9×9 k-mesh) on 16 vCPUs."]}}